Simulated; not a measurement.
{"formula": "Ba2CaMoO6", "space_group": "Fm-3m", "property": "lattice thermal conductivity", "of": {"temperature_K": 300}, "method": {"name": "harmonic phonons by finite displacements in r²SCAN", "program": "Our DFT code for the forces and phonopy 4.13 for the interpolation, with our own scripts for the force constants and sums", "known_error": "In our tests of r²SCAN, 11 of 136 crystals with a measured structure had an imaginary mode, and in 7 crystals whose lowest mode was at 20i to 73i cm⁻¹, VASP's lay within 9 cm⁻¹ of it."}, "notes": ["The remaining notes are on the crystal's structure and ground state.", "The gap in r²SCAN is typically 20 to 30% too narrow, by our tests."], "caution": "Some of these results are doubtful; see the notes after them.", "structure": {"cell": {"a": 8.391}, "sites": [["Ba", "8c", 0.25, 0.25, 0.25], ["Ca", "4a", 0, 0, 0], ["Mo", "4b", 0.5, 0.5, 0.5], ["O", "24e", 0.2712, 0, 0]], "relaxed_in": "r²SCAN", "starting_structure": "a measured one from the Crystallography Open Database"}, "values": {"conductivity_W_per_m_K": null}, "ground_state": {"method": "r²SCAN", "program": "our DFT code", "energy_above_hull_meV_per_atom": 0, "magnetic_order": "none"}, "notes_on_the_results": {"notes": ["No conductivity was calculated, since the Boltzmann equation needs every phonon to be real.", "There are imaginary modes at 3 of the 6 wavevectors that were calculated. The lowest calculated mode is 77i cm⁻¹ at Γ. It has 100% of its kinetic energy on O. O moves furthest. So the crystal would distort at 0 K, unless zero-point motion prevents it. Heat can make such a structure stable, which harmonic phonons can't show."]}, "run_times": {"this_property": ["Our DFT code, r²SCAN single point, 5 runs (10 atoms, 128 k-points): 6 to 17 s each on 4 vCPUs (AMD EPYC), summing to 72 s.", "Our DFT code, r²SCAN single point, 20 runs: from 12 s (20 atoms, 64 k-points) to 27 s (40 atoms, 32 k-points) on 16 vCPUs (AMD EPYC), summing to 6.4 min.", "Our DFT code, r²SCAN DFPT permittivity and Born charges with their ground state (10 atoms, 5×5×5 k-mesh, further k-points of its own for the field's response): 12 s on 4 vCPUs (AMD EPYC).", "phonopy, phonon spectrum and thermal properties from given force constants (10 atoms): 2 s on 4 vCPUs (Intel Xeon).", "phonopy, phonon density of states from given force constants (10 atoms): 2 s on 4 vCPUs (Intel Xeon).", "Together these used 1.8 vCPU-hours."]}}